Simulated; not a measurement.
{"formula": "Pd3PtAl3Si", "space_group": "R3", "property": "orbital make-up of the electronic states", "method": {"name": "r²SCAN, with Löwdin's projections of the states", "program": "our DFT code", "known_error": "In our tests on 61 crystals, our DFT code and VASP agreed within 0.05 eV on a centre and 1 point on a share nine times in ten, but another choice of orbitals often changes a share by 10 to 60% of itself, and typically moves a centre by 0.1 eV, or by 0.3 for an early metal's d and 0.7 for a metal's p."}, "notes": ["Our DFT code projects the states on free atoms' orbitals, made orthogonal by Löwdin's method, and our own script averages over energy, so counts and shares are approximate.", "A shell's centre is the mean energy of the middle 80% of its filled states, over all its element's atoms, and its marks are the means around their 10% and 90% points. Its count includes its share of the bonds, so a formally empty shell has one too.", "Energies are from the Fermi level, and states are counted down to −12 eV, or −17 for Al 3p and Si 3p. A shell may have gaps between its marks, so its centre is a mean and needn't be a level. Weight in a distant band can pull a mark far out, and the centre too.", "Densities of states are of both spins, and are converged to about 5%, except beside narrow peaks and in dips. Those at the Fermi level are averaged over about 0.1 eV, so beside a steep edge they take in its tail.", "The rest of the states lies in shells that aren't named, such as most elements' outer s, or in no orbital, as between the atoms. Most metals' empty p shells aren't projected on, so their neighbours' counts and shares take in part of that weight.", "These states are calculated without spin–orbit coupling, which would split Pt 5d."], "values": {"filled_shells": {"Pd 4d": {"electrons_per_atom": 9.3, "centre_eV": -4.52, "lower_mark_eV": -6.6, "upper_mark_eV": -2.7}, "Pt 5d": {"electrons_per_atom": 9.0, "centre_eV": -4.79, "lower_mark_eV": -6.9, "upper_mark_eV": -2.6}, "Al 3p": {"electrons_per_atom": 2.2, "centre_eV": -4.9, "lower_mark_eV": -9.2, "upper_mark_eV": -1.3}, "Si 3p": {"electrons_per_atom": 2.8, "centre_eV": -5.01, "lower_mark_eV": -8.3, "upper_mark_eV": -1.3}}, "states_at_the_fermi_level_per_eV_per_atom": 0.22, "mean_states_per_eV_per_atom_in_ranges_from_the_fermi_level": {"−1.5 to 0 eV": 0.22, "−0.3 to 0 eV": 0.17, "0 to 0.3 eV": 0.32, "0 to 1.5 eV": 0.25}, "shares_at_the_fermi_level_percent": {"Al 3p": 34, "Pd 4d": 25, "Si 3p": 13, "Pt 5d": 10, "the rest": 19}, "states_at_the_fermi_level_per_eV_per_atom_of_its_element": {"Pd 4d": 0.14, "Pt 5d": 0.17, "Al 3p": 0.2, "Si 3p": 0.22}}, "structure": {"cell": {"a": 6.916, "c": 8.262}, "sites": [["Pd", "9b", 0.0374, 0.2638, 0], ["Pt", "3a", 0, 0, 0.5227], ["Al", "9b", 0.1089, 0.7077, 0.4279], ["Si", "3a", 0, 0, 0.2227]], "relaxed_in": "r²SCAN", "starting_structure": "a calculated one, made by putting other elements into a structure from the Materials Project or the Crystallography Open Database and relaxing it with the learned potential PET-OMat"}, "ground_state": {"method": "r²SCAN", "program": "our DFT code", "energy_above_hull_meV_per_atom": 18, "magnetic_order": "none"}, "notes_on_the_results": {"notes": ["Within 1.5 eV of the Fermi level the density of states, per eV and atom and averaged over about 0.1 eV, is highest (0.46) at the lower end of that range. Within 1.5 eV of the Fermi level it is lowest (0.085) at −0.70 eV."]}, "run_times": {"this_property": ["Our DFT code, r²SCAN single point with density of states (8 atoms, 8×8×8 k-mesh, 14×14×14 k-mesh for the density of states): 30 s on 16 vCPUs (AMD EPYC)."]}}